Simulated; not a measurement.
{"formula": "SrLa12Co6", "space_group": "Im-3", "property": "plasma frequency and Fermi velocity", "method": {"name": "r²SCAN", "program": "The DFT code and BoltzTraP2 26.3.1", "known_error": "In our tests on 28 metals, its plasma frequencies missed the measured ones by 13% in the median and were mostly too high, most of all in the magnets Fe and FeSn, at 1.7 and 2.6 times the measured."}, "notes": ["BoltzTraP2 interpolated the bands from 1245 irreducible k-points. The sums over the Fermi surface are at 300 K, without spin–orbit coupling, averaged over magnetic domains. The plasma frequency is Drude's, unscreened. All electrons are taken to have one mean free path λ, which isn't calculated. Correlations that make electrons heavier are left out.", "These are the figures of the magnetic order that is given, and can change much with that order.", "The remaining notes are on the crystal's structure and ground state.", "r²SCAN puts the magnetic metals Cr, Fe and Co too low in energy beside many of their compounds, so one that has been made can seem unstable, most of all where that element is among its competing phases.", "r²SCAN can give a metal moments that are too large, or that the real one lacks, and can choose the wrong order."], "caution": "The crystal's structure or ground state is in some doubt; see the notes after the results.", "structure": {"cell": {"a": 10.387}, "sites": [["Sr", "2a", 0, 0, 0], ["La", "24g", 0, 0.1989, 0.3213], ["Co", "12e", 0.1106, 0, 0.5]], "relaxed_in": "r²SCAN", "starting_structure": "a guess, made by putting other elements into a known structure and scaling its cell"}, "values": {"plasma_frequency_eV": 1.75, "rms_fermi_velocity_1e5_m_per_s": 2.13, "resistivity_times_mean_free_path_1e-16_ohm_m2": 36.5, "spin_polarisation_of_current_percent": -4}, "ground_state": {"method": "r²SCAN", "program": "dft", "energy_above_hull_meV_per_atom": 90, "magnetic_order": "ferrimagnetic", "kind_of_order_is_decided_in_this_method": false}, "notes_on_the_results": {"notes": ["The mean plasma frequency is 1.21 eV for the majority spin and 1.26 eV for the minority spin, which add in squares. In these sums the two spins have 0.36 and 0.40 states per eV and atom, with root-mean-square velocities of 2.15 and 2.11 × 10⁵ m/s. With one relaxation time, the current's spin polarisation is 4%, in favour of the minority spin.", "The remaining notes are on the crystal's structure and ground state.", "The magnetic order is undecided, since the lowest states are too close to rank with confidence."]}, "run_times": {"this_property": ["r²SCAN single point with band energies, 13 runs (19 atoms, 6×6×6 k-mesh, spin-polarised): from 2.2 min (bands at 311 k-points) to 6.6 min (bands at 320 k-points) on 16 vCPUs, summing to 55 min.", "BoltzTraP2, band interpolation and Boltzmann transport, 5 runs (19 atoms): from 5 s (24 bands, 46 irreducible k-points) to 22 s (25 bands, 1,245 irreducible k-points) on 4 vCPUs (AMD EPYC), summing to 46 s.", "Together these used 15 vCPU-hours."]}}